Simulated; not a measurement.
{"formula": "KAlTe2", "space_group": "I4/mcm", "property": "orbital make-up of the electronic states", "method": {"name": "r²SCAN+rVV10, with Löwdin's projections of the states", "program": "our DFT code", "known_error": "In our tests on 61 crystals, our DFT code and VASP agreed within 0.05 eV on a centre and 1 point on a share nine times in ten, but another choice of orbitals often changes a share by 10 to 60% of itself, and typically moves a centre by 0.1 eV, or by 0.3 for an early metal's d and 0.7 for a metal's p."}, "notes": ["Our DFT code projects the states on free atoms' orbitals, made orthogonal by Löwdin's method, and our own script averages over energy, so counts and shares are approximate.", "A shell's centre is the mean energy of the middle 80% of its filled states, over all its element's atoms, and its marks are the means around their 10% and 90% points. Its count includes its share of the bonds, so a formally empty shell has one too.", "Energies are from the valence-band top, and states are counted down to −17 eV. A shell may have gaps between its marks, so its centre is a mean and needn't be a level. Weight in a distant band can pull a mark far out, and the centre too.", "The shares of the highest filled and the lowest empty state are means over any states that are degenerate with them. Those within 0.3 eV can differ, since a flatter band nearby can outweigh that state.", "These states are calculated without spin–orbit coupling, which would split Te 5p.", "The remaining notes are on the crystal's structure and ground state.", "The gap in r²SCAN+rVV10 is typically 20 to 30% too narrow, by our tests.", "With spin–orbit coupling a gap in r²SCAN+rVV10 is usually too narrow, so it needn't be nearer the real one than the gap without."], "caution": "Some of these results are doubtful; see the notes after them.", "structure": {"cell": {"a": 8.559, "c": 6.927}, "sites": [["K", "4a", 0, 0, 0.25], ["Al", "4b", 0, 0.5, 0.25], ["Te", "8h", 0.1654, 0.6654, 0]], "relaxed_in": "r²SCAN+rVV10", "starting_structure": "a calculated one from the Materials Project"}, "values": {"filled_shells": {"K 3p": {"electrons_per_atom": 6.0, "centre_eV": -13.84, "lower_mark_eV": -14.1, "upper_mark_eV": -13.7}, "Al 3p": {"electrons_per_atom": 1.8, "centre_eV": null, "lower_mark_eV": null, "upper_mark_eV": -1.2}, "Te 5s": {"electrons_per_atom": 1.7, "centre_eV": -10.3, "lower_mark_eV": -11.1, "upper_mark_eV": -6.7}, "Te 5p": {"electrons_per_atom": 4.7, "centre_eV": -1.67, "lower_mark_eV": -4.1, "upper_mark_eV": -0.5}}, "shares_within_0.3_eV_of_the_valence_band_top_percent": {"Te 5p": 96, "Al 3p": 1, "Te 5s": 1, "the rest": 2}, "shares_within_0.3_eV_of_the_conduction_band_bottom_percent": {"Te 5p": 34, "Al 3p": 2, "the rest": 64}, "shares_of_the_highest_filled_state_percent": {"Te 5p": 97, "Al 3p": 1, "Te 5s": 1, "the rest": 2}, "shares_of_the_lowest_empty_state_percent": {"Te 5p": 33, "the rest": 67}}, "ground_state": {"method": "r²SCAN+rVV10", "program": "our DFT code", "energy_above_hull_meV_per_atom": 0, "magnetic_order": "none"}, "notes_on_the_results": {"notes": ["Part of Al 3p lies far down, among the s bands, which pull its lower mark down to −10.5 eV, and can pull its centre too, which comes out at −4.43 eV, so neither is given as a value.", "The highest energy at which K 3p holds most of the states is −13.65 eV, and the next band begins 2.10 eV above that.", "The rest of the states lies in shells that aren't named, such as most elements' outer s, or in no orbital, as between the atoms. At the conduction-band bottom it is so large that the named shells are a poor description. Most metals' empty p shells aren't projected on, so their neighbours' counts and shares take in part of that weight."]}, "run_times": {"this_property": ["Our DFT code, r²SCAN+rVV10 single point with density of states (8 atoms, 5×5×5 k-mesh, 11×11×11 k-mesh for the density of states): 14 s on 16 vCPUs (AMD EPYC)."]}}